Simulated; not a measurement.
{"film": "amorphous InGaZnO₄", "defect": "one added H", "method": "Plane-wave PAW DFT in VASP 6.6.1, with the potentials In_d, Ga_d_GW, Zn, O and H, at 450 eV, in a periodic amorphous cell of about 72 metal atoms, made self-consistent at the one k-point (¼, ¼, ¼). Each run begins with a rough one in PBEsol, which in a charged cell gives a BRMIX warning, as it starts from neutral atoms. Every run is a single point at a structure that r²SCAN relaxed in our DFT code, in a cell that a learned potential had quenched. A defect's structure is a minimum from a search about one site. It needn't be the lowest there, nor its charge the stable one. The cell has one defect for about 100 O, and a uniform background cancels any charge. Its O are matched to the perfect film's by the least movement, which also names any vacant site, and a distance from the defect is from the nearest of that site and its H. r²SCAN and LAK are meta-GGAs, and HSE06 is a screened hybrid. A shift is a core electron's binding energy, as XPS sees it, less its element's mean in the perfect cell. An initial-state shift has no hole, and is that of the depth of r²SCAN's 1s level, for the metals too. A shift with the hole comes from the cost in total energy of taking an electron from one atom's O 1s, In 3d, Ga 2p or Zn 2p shell and out of the cell, while the valence electrons relax, without spin, and the atoms and the other core electrons are held. That cost less the 1s level's depth is set against its mean over eight O, or two atoms of that metal, drawn at random from the perfect cell, and the difference is added to the initial-state shift. A defect's cell is aligned with the perfect one on the levels of the half of the atoms that lie furthest from the defect. The atoms described are any hydroxyl's O, the nearest metal to any H on metal and, where electrons are trapped, the nearby metal or pair of metals whose spheres gain most s electrons in r²SCAN. Beside an H, those must also match the metals that hold the electrons in our DFT code. If that leaves no O or no metal, the most changed one is added, which is that within 4 Å whose 1s level the defect moves most, up or down. In, Ga and Zn count as bonded to O within 2.65, 2.35 and 2.5 Å, and to H within 2.45, 2.2 and 2.25, and H to O within 1.3.", "film's_making": "The film is modelled by 8 cubic, periodic and stoichiometric cells of 168 atoms, with no surface and no hydrogen of their own. A learned potential cooled each from a melt, at 10 K/ps from 1,900 to 700 K, at no pressure. r²SCAN relaxed the cells to zero pressure, though a cube keeps a shear stress of about 1 GPa, and aged them: it put a vacancy (neutral, and +2) or a proton at each O, or a hydride beside each metal atom, relaxed, undid that and relaxed again, and kept any form that was over 0.04 eV lower with no O–O or metal–metal bond. A wider search can still find lower ones. A sputtered or ALD film isn't made so, and its structure may differ.", "known_errors": "An initial-state shift can have the wrong sign beside a defect: in our first 450 or so defects, r²SCAN's hole added 0.4 to 1.0 eV at a hydroxyl, and took 0.3 to 1.0 eV from a metal with trapped electrons, 0.2 ± 0.1 from a hydride's metal and 0.1 ± 0.2 from an O beside a vacancy. Beside a charged defect that was alone, with no free carriers, the shifts would be roughly 0.2 eV higher for each positive charge and lower for each negative one, which can be 100% of them, and that isn't added. The few drawn atoms leave the zero of the shifts with a hole unsure by about 0.04 eV, or 8% of a shift of 0.5 eV. In five defects' cells, a cutoff of 600 eV or four k-points moved r²SCAN's shifts by at most 0.01 eV, or 2% of their mean size. Between gases, such shifts were within about 5% of those of PySCF with all electrons, though each metal had only two or three gases. No larger cell was tried, and no second code has repeated a film.", "lab_check": "Against hydroxyls' measured O 1s shifts in eight crystalline hydroxides and oxyhydroxides, r²SCAN's were 14% (0.16 eV) off on average, mostly too small, which passes our bar of 25%. LAK's and HSE06's were 12% off. In amorphous InGaZnO₄, ZnGa₂O₄ and ZnAl₂O₄, seven separations of O 1s from a metal's line, less the same in that metal's own oxide, were 92% (0.23 eV) off in r²SCAN, which misses that bar, though the sources themselves scatter by 0.1 to 0.3 eV. The shifts of metal–metal bonds in GaSe and InSe had the right sign and were 33% too small, but are too few for a test. No shift at a vacancy or a hydride was checked.", "series": "XPS shifts: added H atoms in amorphous InGaZnO₄", "cell": {"name": "cell 8, site 121", "atoms_with_no_defect": "In24 Ga24 Zn24 O96", "side_Å": 12.92, "film's_density_g/cm³": 5.84}, "charge": "+1", "hydrogen_is": "a hydroxyl", "atoms_within_4_Å_of_the_defect_or_described_below,_by_their_numbers_in_this_cell,_xyz_in_Å": "H 168: 0.00 0.00 0.00; O 121: 0.34 0.92 0.00; O 84: -1.10 -1.13 -0.79; Zn 63: -0.61 0.26 -2.19; Ga 27: 2.13 1.15 0.46; Zn 70: -1.13 2.35 0.00; Ga 25: -2.56 -0.66 0.21; O 95: -2.71 1.14 0.59; O 85: 2.74 -0.30 1.39; O 75: -1.75 1.89 -1.77; O 122: 1.16 -0.39 -2.92; O 165: 0.37 -1.90 2.80; Zn 57: 1.61 -0.47 2.99; In 11: -0.84 -3.26 -0.65; O 140: 3.02 1.40 -1.11; O 94: 1.94 2.72 1.45; O 135: -2.75 -1.76 1.63; O 73: -1.12 3.04 1.81; Zn 58: -1.58 -1.51 3.14; Ga 29: 2.57 0.67 -2.78; Zn 66: 0.53 2.51 2.87; O 74: 0.88 -3.36 -1.82", "atoms": [{"line": "O 1s of atom 121", "is": "a hydroxyl's O", "neighbours_(and_how_many_O_each_metal_has)": "Ga at 1.86 Å (4 O), Zn at 2.04 Å (4 O), Zn at 2.48 Å (5 O); H at 0.985 Å", "from_the_defect_Å": 0.99, "in_the_perfect_film": "Ga at 1.80 Å (4 O), Zn at 1.92 Å (4 O), Zn at 1.98 Å (5 O)", "moved_from_there_Å": 0.54, "initial-state_shift_in_r²SCAN_eV": 0.8, "of_which_the_change_from_the_perfect_film_eV": 1.49, "shift_with_the_hole_eV": {"r²SCAN": 1.51, "LAK": 1.64, "HSE06": 1.52}}, {"line": "Zn 2p of atom 70", "is": "the most changed metal within 4 Å", "neighbours": "O at 1.93, 1.94, 2.04 and 2.08 Å; nearest metal Zn at 2.90 Å", "from_the_defect_Å": 2.61, "in_the_perfect_film": "O at 1.92, 1.96, 1.97 and 2.10 Å; nearest metal Zn at 2.95 Å", "moved_from_there_Å": 0.11, "initial-state_shift_in_r²SCAN_eV": 0.27, "of_which_the_change_from_the_perfect_film_eV": 0.56, "shift_with_the_hole_eV": {"r²SCAN": 0.41, "LAK": 0.43, "HSE06": 0.45}}], "other_atoms_within_4_Å": {"columns": "the atom (and its neighbours), its distance from the defect in Å, its initial-state shift in r²SCAN, and the change in that from the perfect film, in eV", "rows": ["O 84 (InGaZn) 1.76 0.18 0.53", "Zn 63 (5 O) 2.29 -0.08 0.52", "Ga 27 (4 O) 2.46 0.10 0.43", "Ga 25 (4 O) 2.65 0.04 0.24", "O 95 (InGaZn2) 3.00 -0.03 0.19", "O 85 (InGaZn2) 3.08 0.14 0.13", "O 75 (In2Zn2) 3.12 0.08 0.60", "O 122 (GaZn2, was InGaZn2) 3.16 0.07 0.01", "O 165 (GaZn2) 3.41 -0.28 0.06", "Zn 57 (4 O) 3.42 0.00 0.05", "In 11 (5 O) 3.43 -0.12 0.22", "O 140 (Ga3) 3.51 0.37 0.07", "O 94 (InGaZn) 3.64 0.39 0.18", "O 135 (Ga2Zn) 3.65 0.16 0.08", "O 73 (GaZn3) 3.71 0.47 0.12", "Zn 58 (4 O) 3.83 -0.01 0.04", "Ga 29 (4 O) 3.85 0.22 -0.03", "Zn 66 (4 O) 3.85 -0.07 0.04", "O 74 (In3Ga) 3.92 0.06 0.12"]}, "initial-state_shifts_in_r²SCAN_of_the_cell's_95_O_other_than_a_hydroxyl's": {"mean_change_from_the_perfect_film_of_the_11_within_4_Å_eV": 0.19, "greatest_eV": {"here": 1.01, "at_the_same_sites_in_the_perfect_film": 0.99}, "number_over_+0.8_eV": {"here": 1, "at_the_same_sites_in_the_perfect_film": 1}}, "rough_addition_to_the_shifts_beside_the_defect_if_it_were_alone,_with_no_background_or_free_carriers,_as_a_point_charge_in_the_film's_calculated_static_permittivity_eV": 0.2, "mean_seconds_for_one_hole_on_16_vCPUs,_with_the_last_two_starting_from_r²SCAN's_orbitals": {"the start in PBEsol": 708, "r²SCAN": 635, "LAK": 883, "HSE06": 3110}, "run_times": ["r²SCAN ground state, with core levels and field gradients, in VASP, 2 runs (168 to 169 atoms): 458 to 492 s each on 16 vCPUs (AMD EPYC, Intel Xeon).", "single points with a core hole in r²SCAN, then LAK, then HSE06, in VASP, 2 runs (169 atoms): 3,623 to 7,053 s each on 16 vCPUs (Intel Xeon).", "LAK ground state, with core levels and field gradients, in VASP (169 atoms): 519 s on 16 vCPUs (Intel Xeon).", "HSE06 ground state, with core levels and field gradients, in VASP (169 atoms): 2,767 s on 16 vCPUs (AMD EPYC)."]}